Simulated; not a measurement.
{"formula": "SbAsSe3", "space_group": "Pnma", "property": "point defect", "of": {"defect": "Se vacancy", "site": ["Se", "4c", 0.5023, 0.25, 0.1199]}, "method": {"name": "r²SCAN+rVV10 supercell at one k-point, searched from several starting structures in PBEsol, corrected for its size, and set against HSE06's band edges", "program": "VASP 6.6.1, with our DFT code for the band edges and the permittivity, and pydefect 0.10.1 for the correction", "known_error": "Seven anion vacancies' levels were 0.6 eV from measured ones on average; formation energies were 0.5 eV off for Schottky and Frenkel pairs, nearly all in halides, and a like calculation of neutral oxygen vacancies was 0.8 eV off."}, "notes": ["Charges from +2 to −2 were calculated, in a supercell of 60 atoms whose images lie 9.6 Å apart. There, at one mean-value k-point, away from Γ, VASP relaxed 16 defect structures with PBEsol, and then, with r²SCAN+rVV10, the best at each charge that the defect held. A relaxation stops, often at its first step in the second functional, once it is predicted to gain under 4 meV more in the first or 8 meV in the second, and that gain is counted. One that runs out of steps may have up to 50 meV left. The size correction (after Kumagai and Oba) uses a static permittivity of 23 to 132 by axis. Of three sites it is on the one that is lowest at a charge of +2, by 0.10 and 0.17 eV in PBEsol. Its other charges were started only there, and on another site its levels may differ.", "Only the nearest neighbours are listed, so longer bonds may be left out.", "The remaining notes are on the crystal's structure and ground state.", "Without spin–orbit coupling, a narrow gap in r²SCAN+rVV10 of a compound of Sb, Te, Hg or Tl can be too wide as well as too narrow."], "caution": "Some of these results are doubtful; see the notes after them.", "structure": {"cell": {"a": 9.62, "b": 3.872, "c": 13.866}, "sites": [["Sb", "4c", 0.0293, 0.25, 0.1361], ["As", "4c", 0.1468, 0.25, 0.555], ["Se", "4c", 0.1656, 0.25, 0.9725], ["Se", "4c", 0.2991, 0.25, 0.7099], ["Se", "4c", 0.5023, 0.25, 0.1199]], "relaxed_in": "r²SCAN+rVV10", "starting_structure": "a calculated one from the Alexandria database"}, "values": {"host_band_gap_eV": 0.93, "stable_charges": [2, -2], "transition_levels": [{"charges": "+2/-2", "above_valence_band_eV": 0.66, "below_conduction_band_eV": 0.27}], "formation_energy_with_fermi_level_at_valence_band_top_eV": {"+2": -0.15, "+1": 0.73, "0": 1.39, "-1": 2.27, "-2": 2.51}, "formation_energy_with_fermi_level_in_mid_gap_eV": 0.79, "growth_for_these_energies": {"favours_the_defect": "most", "chemical_potentials_from_elements_at_0_K_eV": {"Se": -0.23}, "in_equilibrium_with": ["the phases into which the crystal would decompose, in its place", "elemental As", "solid As₂Se₃ from the Materials Project"]}, "opposite_growth": {"chemical_potentials_from_elements_at_0_K_eV": {"Se": -0.01}, "in_equilibrium_with": ["the phases into which the crystal would decompose, in its place", "solid Sb₂Se₃ from the Materials Project", "solid SbSe₂ (structure by analogy)"], "adds_to_formation_energy_eV": 0.22}, "capture_of_a_carrier": {"charge_before": -1, "captures": "electron", "zero_phonon_line_eV": 0.7, "relaxation_energy_eV": 0.88, "mean_phonon_energy_meV": 6, "huang_rhys_factor": 135.4, "classical_barrier_to_nonradiative_capture_eV": 0.01, "emission_peak_if_radiative_eV": null, "emission_width_at_300_K_eV": null}}, "ground_state": {"method": "r²SCAN+rVV10", "program": "our DFT code", "energy_above_hull_meV_per_atom": 14, "magnetic_order": "none"}, "notes_on_the_results": {"notes": ["Aligned by the mean electrostatic potential, HSE06's valence-band top lies 0.14 eV below r²SCAN+rVV10's, and its conduction-band bottom 0.14 eV above r²SCAN+rVV10's, whose gap is 0.65 eV with the supercell's settings. These values leave out spin–orbit coupling, which narrows the ground state's gap by 0.03 eV. Unless it is said below, a deep level stays put while those edges move, so its depth changes by that edge's shift.", "The level (+2/−2) takes more than one electron at once (negative U), and there the charge +1 lies 0.22 eV higher, 0 lies 0.21 eV higher and −1 lies 0.43 eV higher.", "At a charge of +2, its 3 nearest As (at first 2.57 to 2.80 Å away) move by up to 0.2 Å outwards. At a charge of −2, one As atom nearby moves 1.9 Å towards the site, and then has 1 Se at 2.44 Å and 2 As at 2.49 to 2.71 Å.", "At a charge of 0 it or the atoms near it can rearrange, but the best such structure that was found misses being stable by 0.21 eV where it comes nearest: its 3 nearest As (at first 2.57 to 2.80 Å away) move by up to 0.2 Å outwards and 0.3 Å inwards.", "These energies put the crystal 14 meV per atom above its competing phases of other formulas, which is within the functional's error, so it is taken as level with them, which narrows the chemical potentials' range or fixes them.", "At a charge of −1 the defect can capture an electron from the conduction-band bottom, which frees 0.70 eV. The atoms then move, by 17.5 amu^½ Å in mass-weighted distance, and give 0.88 eV to phonons, which is more than that, so it gives off no light. Of that relaxation, 0.06 eV is the correction for the cell's size, mostly for the ions' polarisation beyond it. The motion and its forces are only those within the cell. By the forces that set off that motion, the phonons' mean energy is 6 meV, and so the Huang–Rhys factor is 135. The two states' parabolas cross 0.01 eV up, which is the classical barrier to capture without light. Any error in HSE06's gap passes into these energies. This capture is at the level (−1/−2), 0.23 eV above the valence-band top and 0.70 eV below the conduction-band bottom. That isn't among the levels above, since the state at a charge of −1 misses being stable by 0.43 eV where it comes nearest. In that state, with one unpaired electron and 46% of the atoms' spin on one As, its 3 nearest As (at first 2.57 to 2.80 Å away) move by 0.1 to 0.4 Å inwards. Stiff modes rule the phonons' mean energy, so the Huang–Rhys factor is a lower bound. In our tests in GaN, this method's emission peaks were 0.15 to 0.9 eV too low.", "That near the conduction-band bottom, and at so high a charge, (+2/−2) may not lie in the gap at all, given the error of the correction for the cell's size.", "With the Fermi level less than 0.07 eV above the valence-band top its energy is below zero, so it would form until it had pushed the Fermi level back."]}, "run_times": {"this_property": ["Our DFT code, r²SCAN single point, 2 runs (20 atoms): 14 s (20 k-points) and 42 s (72 k-points) on 4 vCPUs.", "Our DFT code, r²SCAN single point with band energies (20 atoms, 48 k-points, bands at 75 k-points): 3 s on one H100 GPU.", "Our DFT code, r²SCAN single point with band energies, 4 runs (20 atoms, 48 k-points): from 17 s (bands at 17 k-points) to 67 s (bands at 24 k-points) on 4 vCPUs, summing to 2.1 min.", "Our DFT code, HSE06 single point with band energies (20 atoms, 32 k-points, bands at 9 k-points): 10 min on 32 vCPUs (Intel Xeon).", "Our DFT code, r²SCAN single point with band energies (20 atoms, 48 k-points, bands at 4 k-points): 35 s on 4 vCPUs (Intel Xeon 6975P-C).", "Our DFT code, r²SCAN DFPT Γ-point phonons, permittivity and Born charges with their ground state (20 atoms, 72 k-points, further k-points of its own for the field's response): 14 s on one H100 GPU.", "pydefect, finite-size charge corrections, 18 runs: 2 to 4 s each on 4 vCPUs (AMD EPYC), summing to 60 s.", "Its runs, timed or not, include those on the perfect crystal, and any on an element, but not those behind its hull of competing phases."]}}